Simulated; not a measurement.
{"formula": "RbGe2Br5", "space_group": "Cmcm", "property": "relaxed structure and formation energy", "method": {"name": "r²SCAN+rVV10", "program": "dft"}, "notes": ["A learned potential took the relaxation's first steps, and DFT finished it. No distortion of lower symmetry was looked for, except any that an order of spins or orbitals brings, so the crystal may be unstable against one.", "The hull is built from a list of measured and predicted phases of these elements, in the same method. Most of those were relaxed by a learned potential and then loosely by DFT, which in a few left the potential's cell as it was.", "A label such as Br1 counts that element's sites, in the structure's order.", "The formation energy is relative to bcc Rb, diamond Ge and solid Br₂.", "The gap of a halide in r²SCAN+rVV10 is typically 25 to 35% too narrow, by our tests."], "structure": {"cell": {"a": 5.558, "b": 12.369, "c": 14.545}, "sites": [["Rb", "4c", 0, 0.008, 0.25], ["Ge", "8f", 0, 0.3588, 0.0652], ["Br", "4c", 0, 0.2967, 0.25], ["Br", "8f", 0, 0.1467, 0.5531], ["Br", "8f", 0, 0.441, 0.6164]], "relaxed_in": "r²SCAN+rVV10", "before_relaxation": {"source": "a calculated one from the Alexandria database", "space_group": "Cmcm", "cell": {"a": 5.653, "b": 12.913, "c": 14.764}, "sites": [["Rb", "4c", 0, 0.0085, 0.25], ["Ge", "8f", 0, 0.3596, 0.0644], ["Br", "4c", 0, 0.3018, 0.25], ["Br", "8f", 0, 0.1537, 0.5526], ["Br", "8f", 0, 0.4453, 0.6145]]}}, "values": {"formation_energy_eV_per_atom": -0.93, "energy_above_hull_meV_per_atom": 29, "cohesive_energy_eV_per_atom": 2.98, "band_gap_eV": 1.73, "gap_is_direct": false, "least_direct_gap_eV": 1.78, "density_g_per_cm3": 4.19, "volume_Å3_per_atom": 31.25, "magnetic_order": "none", "dimensions_of_bonding": 3, "is_polar": false, "nearest_neighbours_Å": {"Ge–Br": 2.59, "Rb–Br": 3.44}, "neighbours": {"Rb": "9 Br at 3.44 to 3.82 Å", "Ge": "6 Br at 2.59 to 3.14 Å", "Br1": "2 Ge at 2.80 Å (148° apart) and 3 Rb (1 at 3.57 and 2 at 3.82 Å)", "Br2": "3 Ge (2 at 2.79 and 1 at 3.14 Å, the nearest two 172° apart) and 1 Rb at 3.44 Å", "Br3": "2 Ge at 2.59 and 2.83 Å (94° apart) and 2 Rb at 3.45 Å"}, "shortest_distances_of_other_pairs_Å": {"Ge–Ge": 3.97}, "lowest_mixture_of_other_formulas": [{"formula": "RbGeBr3", "space_group": "P2_12_12_1", "share_of_atoms": 0.625, "formation_energy_eV_per_atom": -1.19, "structure_is_by_analogy": true}, {"formula": "GeBr2", "space_group": "P2_1/c", "share_of_atoms": 0.375, "formation_energy_eV_per_atom": -0.563, "structure_is_from": "the Materials Project"}], "energy_above_that_mixture_meV_per_atom": 25}, "notes_on_the_results": {"notes": ["Through its 6 Br, Ge shares edges with 3 Ge, and corners with 3 Ge (Ge–Br–Ge 148 to 172°). That count leaves out Rb.", "The crystal lies 29 meV per atom above another structure of this formula, one built by analogy in space group Ima2. That structure has a formation energy of −0.959 eV per atom and 31.5 Å³ per atom, and is listed with 16 atoms in its primitive cell. On its own mesh of k-points, that structure's gap is 2.8 eV in r²SCAN+rVV10.", "The RbGeBr₃ in the mixture lies 4 meV per atom below a measured form, which is in space group Pna2_1 (COD 1541040).", "No moments survive from a start with parallel spins.", "The band gap is indirect, from the zone-boundary point k = (0.5, 0.5, 0) to a point near k = (0.52, 0.02, 0). At their nearest, the two edges' k-points lie 0.24 Å⁻¹ apart. The least direct gap lies at the zone-boundary point k = (0.5, 0.5, 0). Here k is in the reciprocal axes of the conventional cell."], "on_the_method": {"known_error": "On compounds with a large volume per atom in our tests, it missed measured formation enthalpies by 0.06 eV per atom and volumes by 1.7% on average. Its competing phases and elements may have used any of our builds. Put on one zero, their energies agreed within 0.13 meV per atom in nine of ten, but about one magnetic run in fifty ended in another state."}}, "run_times": {"relaxation_and_ground_state": ["The learned potential PET-MAD, first guess at the structure, which DFT may not use (16 atoms): 14 s on 4 vCPUs (Intel Xeon).", "r²SCAN+rVV10 single point (16 atoms, 16 k-points, spin-polarised): 20 s on 4 vCPUs (Intel Xeon).", "r²SCAN+rVV10 single point (16 atoms, 80 k-points): 11 s on 16 vCPUs (Intel Xeon).", "r²SCAN+rVV10 relaxation, 2 runs (16 atoms): 26 s (16 k-points, 9 steps) and 29 s (80 k-points, 6 steps) on 16 vCPUs (Intel Xeon).", "r²SCAN+rVV10 single point with band energies, 3 runs (16 atoms, 16 k-points): from 12 s (bands at 39 k-points) to 18 s (bands at 41 k-points) on 16 vCPUs (Intel Xeon), summing to 42 s.", "r²SCAN+rVV10 single point with band energies (16 atoms, 16 k-points, bands at 6 k-points): 13 s on 4 vCPUs (Intel Xeon).", "Together these used 32 vCPU-minutes."]}}